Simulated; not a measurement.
{"material": "amorphous SiO₂/largely crystalline HfO₂ with an oxide layer of 50% Tm and 50% Zr", "family": "dipole layers between amorphous silica and largely crystalline hafnia", "design": {"dopant": "Tm", "codopant": "Zr", "share": 50}, "added_cations_1e14_per_cm2": {"Tm": 3.63, "Zr": 3.63}, "method": "Learned potentials made this structure. NEP89 quenched the two films, and PET-MAD relaxed them, and then, with every mass set to 25 u, melted the middle of the stack at 5000 K, held it at 3200 K for 4.5 ps, cooled it to 1400 K in 9 ps and then to 100 K, and relaxed it. r²SCAN in our DFT code at 500 eV (PAW, Γ point, dipole correction) then relaxed it for up to 12 steps, towards 0.12 eV/Å. Atoms tagged 0 stayed where the potentials put them, and those tagged 2 moved as one body. The undoped stacks' and crystalline oxides' values were calculated beforehand in our DFT code, with the same PAW files. A threshold shift is the vacuum step of a blank, which is the same stack with a layer of HfO₂, less this stack's. The learned potential is poor for open 4f shells, so it melted Lu in place of Tm, and only the DFT relaxation tells the two apart. There Tm is trivalent, with its 4f electrons held in the core, so their levels are left out of the gap.", "check_against_measurements": "This method missed its check: for six elements, differences between mean shifts were 0.32 V off, where 0.25 was allowed and predicting no change gives 0.44. That supports a large change's direction, and not its size. The other quantities are unchecked. No measured shift was compared for Tm. No measured shift was compared for Zr.", "limits": "There is no silicon channel, gate metal or fixed charge, and the layer was put at the interface by hand. The potentials have no explicit long-range electrostatics. PET-MAD's energies favour large dipoles more than r²SCAN's do, so it probably exaggerates differences between layers. The slab's free faces can set its gap. The melt's height is fixed by an assumed volume for each oxide, which the added thickness mostly repeats.", "note": "This is one small glass. Its step scatters from glass to glass by 0.6 to 1.2 V, depending on the layer, so only the mean of many is a prediction. A state's shares are as our DFT code divides it among the atoms, and another division would give other shares.", "caution": "Some of these results are doubtful; see the notes after them.", "zero_of_the_shifts": "The blank only adds HfO₂ to HfO₂, which should shift nothing, yet its vacuum step lies 0.26 ± 0.05 V from that of the stack with no layer, for an unknown cause. So the zero of these shifts is unsure by about that much, and those from the blank were mostly more negative than the measured ones. This layer's mean shift is negative from the blank and positive from the stack with no layer, so the calculation doesn't show which way it moves a threshold.", "threshold_shift_of_all_cells_V": {"mean": -0.135, "standard_error": 0.071, "cells": 128, "mean_from_the_stack_with_no_layer": 0.13}, "r2SCAN": {"vacuum_step_hafnia_less_silica_eV": -2.562, "slab_gap_eV": 3.558, "highest_filled_state_shares": {"Si": 0.04, "O": 0.95, "Hf": 0.0, "Zr": 0.0, "Tm": 0.01}, "lowest_empty_state_shares": {"Si": 0.0, "O": 0.39, "Hf": 0.61, "Zr": 0.01, "Tm": 0.0}, "threshold_shift_V": 1.189, "largest_force_left_eV_per_angstrom": 0.073, "dopants": {"Tm": {"effective_coordination_number": 4.6, "oxygen_bond_angstrom": 2.18, "share_of_its_oxygens_on_Si": 0.5, "share_of_its_oxygens_on_Hf": 0.45}, "Zr": {"effective_coordination_number": 5.73, "oxygen_bond_angstrom": 2.118, "share_of_its_oxygens_on_Si": 0.11, "share_of_its_oxygens_on_Hf": 0.74}}, "Si_O_Si_bridges": 44, "oxygens_on_one_Si": 9, "O_O_bonds": 0}, "structure_from_the_learned_potentials": {"cell_angstrom": [10.5, 10.5, 29.0], "elements": "Si Si Si O Si O Si O O O O Si Si Si Si O O Si O Si Si O O Si O Si O O Si O O Si O Si O Si Si O Si Si Si O O O O O O O O Si O O O O Si O O O O O O O O O O O O O O O O O O Hf Hf O O O O O O O O O Hf O O O O O O O O Hf O O O Hf O Hf O O Hf O Hf Hf Hf O O O Hf O O Hf Hf O O Hf O O Hf Hf O O O Hf Hf O O Hf Hf O Hf O O O O Hf Hf O O Hf O O O O Zr Tm O O O O O Tm O O O O Zr Tm O Zr O O Zr Tm", "tags": "1011110001110111010111011010011010000100011100000101010010010000010101112111121121112221222121112212112211222222221122221121211112112121121212211111111111111111111111", "positions_angstrom": [[3.548, 7.832, 12.966], [4.583, 10.281, 6.114], [4.488, 6.356, 10.439], [0.096, 5.975, 12.163], [9.072, 4.673, 10.999], [7.988, 3.833, 10.09], [7.96, 3.932, 8.5], [3.571, 0.845, 5.356], [2.392, 4.998, 7.618], [3.242, 0.887, 12.438], [5.73, 6.982, 9.607], [9.995, 1.657, 13.904], [2.43, 1.911, 5.873], [4.347, 0.376, 13.511], [4.668, 3.192, 10.419], [3.04, 0.599, 9.81], [4.439, 0.126, 7.717], [2.544, 1.434, 11.113], [9.932, 1.533, 7.372], [10.002, 1.93, 10.94], [0.034, 9.089, 14.77], [4.513, 7.016, 11.923], [4.771, 2.489, 8.895], [0.504, 7.528, 12.062], [4.79, 4.795, 10.428], [3.667, 1.329, 8.519], [3.061, 6.615, 9.743], [2.744, 3.464, 5.445], [8.448, 7.494, 6.671], [9.194, 1.669, 12.39], [7.299, 6.505, 14.444], [3.612, 7.319, 6.401], [1.605, 10.17, 18.018], [7.721, 10.218, 5.933], [0.664, 5.128, 5.752], [2.115, 6.365, 8.45], [6.062, 6.389, 8.14], [10.221, 8.06, 13.481], [2.249, 4.91, 5.993], [8.604, 1.15, 8.226], [9.87, 1.815, 5.769], [3.094, 2.935, 10.87], [8.893, 6.106, 10.155], [10.276, 3.536, 10.809], [9.361, 3.34, 5.431], [0.924, 1.578, 5.304], [7.606, 2.42, 8.041], [9.434, 7.773, 7.949], [8.337, 8.736, 5.63], [9.901, 7.145, 9.413], [4.711, 6.505, 7.279], [5.759, 2.637, 11.419], [7.852, 10.403, 7.545], [8.38, 4.527, 12.468], [9.651, 4.77, 6.175], [9.295, 4.494, 7.747], [0.649, 6.236, 9.013], [6.132, 10.405, 5.587], [3.072, 6.178, 5.345], [6.481, 8.687, 16.421], [4.128, 8.732, 5.815], [7.008, 7.414, 7.365], [8.808, 6.131, 5.84], [6.715, 4.896, 8.129], [2.352, 7.602, 7.411], [4.154, 0.256, 17.973], [8.712, 0.802, 5.189], [2.057, 7.937, 12.316], [2.51, 1.845, 7.5], [9.139, 1.136, 9.785], [8.828, 2.245, 14.867], [10.422, 8.144, 10.64], [8.439, 1.689, 23.737], [2.784, 6.957, 19.72], [8.313, 0.116, 19.704], [1.676, 3.452, 17.982], [4.251, 5.23, 20.135], [8.409, 3.44, 21.783], [3.674, 1.01, 14.909], [7.063, 1.79, 20.121], [0.754, 8.675, 23.811], [4.232, 8.775, 20.044], [6.997, 4.928, 19.712], [1.731, 5.276, 19.56], [4.564, 5.177, 22.267], [8.443, 8.682, 23.747], [8.406, 10.429, 21.791], [1.809, 5.13, 15.986], [5.683, 3.431, 21.971], [3.193, 1.682, 23.749], [8.412, 6.94, 21.782], [1.826, 1.66, 19.711], [0.439, 6.934, 21.982], [2.943, 3.53, 19.616], [9.559, 5.092, 15.849], [9.51, 5.071, 20.143], [3.195, 8.673, 23.737], [7.153, 6.931, 23.364], [4.114, 6.89, 18.178], [9.819, 5.186, 22.268], [4.68, 5.517, 16.289], [6.714, 3.748, 14.714], [7.148, 3.435, 23.363], [3.16, 6.911, 21.789], [8.244, 6.635, 19.728], [2.902, 10.372, 19.693], [9.819, 8.68, 22.28], [3.154, 10.434, 21.792], [3.154, 3.422, 21.784], [3.193, 5.168, 23.743], [9.82, 1.683, 22.276], [0.752, 1.684, 23.806], [0.75, 5.183, 23.801], [7.151, 10.433, 23.371], [5.353, 8.784, 17.934], [9.612, 0.025, 18.147], [0.431, 3.433, 21.985], [1.904, 10.429, 23.381], [6.004, 8.678, 23.795], [0.432, 10.43, 21.997], [8.331, 3.371, 19.614], [5.516, 5.322, 18.309], [5.998, 5.182, 23.793], [4.552, 3.436, 18.302], [8.44, 5.19, 23.734], [8.104, 3.64, 16.225], [5.642, 1.638, 18.671], [9.637, 3.362, 17.886], [7.179, 2.671, 17.78], [1.903, 6.925, 23.374], [2.71, 10.385, 16.25], [1.561, 8.616, 19.901], [4.562, 1.682, 22.273], [6.632, 7.284, 18.704], [6.0, 1.688, 23.796], [9.626, 1.731, 20.08], [6.609, 10.251, 18.719], [4.571, 8.677, 22.271], [0.541, 1.687, 18.147], [5.678, 10.432, 21.987], [9.215, 8.666, 19.996], [1.903, 3.429, 23.372], [5.685, 6.927, 21.972], [4.289, 1.623, 20.186], [9.476, 6.832, 18.129], [1.602, 9.031, 15.209], [0.534, 5.128, 17.563], [9.216, 5.856, 13.839], [10.203, 0.083, 14.265], [4.149, 9.248, 13.418], [3.656, 6.862, 14.273], [0.788, 2.583, 13.83], [5.866, 0.787, 13.468], [2.41, 3.107, 14.992], [7.143, 5.247, 17.061], [3.806, 8.706, 16.52], [4.031, 4.015, 13.971], [1.453, 1.53, 16.341], [3.066, 6.815, 16.243], [7.057, 2.415, 12.987], [9.734, 8.489, 16.055], [5.394, 5.28, 14.442], [0.943, 1.247, 11.153], [1.528, 7.124, 17.705], [0.109, 8.65, 18.312], [7.882, 7.219, 16.38]]}, "structure_after_r2SCAN": {"cell_angstrom": [10.5, 10.5, 29.0], "elements": "Si Si Si O Si O Si O O O O Si Si Si Si O O Si O Si Si O O Si O Si O O Si O O Si O Si O Si Si O Si Si Si O O O O O O O O Si O O O O Si O O O O O O O O O O O O O O O O O O Hf Hf O O O O O O O O O Hf O O O O O O O O Hf O O O Hf O Hf O O Hf O Hf Hf Hf O O O Hf O O Hf Hf O O Hf O O Hf Hf O O O Hf Hf O O Hf Hf O Hf O O O O Hf Hf O O Hf O O O O Zr Tm O O O O O Tm O O O O Zr Tm O Zr O O Zr Tm", "tags": "1011110001110111010111011010011010000100011100000101010010010000010101112111121121112221222121112212112211222222221122221121211112112121121212211111111111111111111111", "positions_angstrom": [[3.325, 7.728, 12.944], [4.583, 10.281, 6.114], [4.468, 6.339, 10.446], [-0.188, 5.811, 12.08], [9.062, 4.646, 11.032], [7.999, 3.777, 10.088], [7.96, 3.932, 8.5], [3.571, 0.845, 5.356], [2.392, 4.998, 7.618], [3.103, 0.893, 12.444], [5.718, 6.953, 9.626], [9.736, 1.476, 13.892], [2.43, 1.911, 5.873], [4.103, 0.295, 13.554], [4.579, 3.179, 10.402], [3.034, 0.593, 9.81], [4.439, 0.126, 7.717], [2.464, 1.424, 11.081], [9.932, 1.533, 7.372], [9.933, 1.872, 10.947], [-0.335, 8.876, 14.703], [4.389, 7.004, 11.936], [4.771, 2.489, 8.895], [0.273, 7.37, 12.018], [4.762, 4.776, 10.516], [3.667, 1.329, 8.519], [3.058, 6.595, 9.738], [2.744, 3.464, 5.445], [8.448, 7.494, 6.671], [9.053, 1.53, 12.348], [6.908, 6.29, 14.4], [3.612, 7.319, 6.401], [1.138, 9.908, 17.919], [7.721, 10.218, 5.933], [0.664, 5.128, 5.752], [2.115, 6.365, 8.45], [6.062, 6.389, 8.14], [9.92, 7.867, 13.398], [2.249, 4.91, 5.993], [8.604, 1.15, 8.226], [9.87, 1.815, 5.769], [2.993, 2.933, 10.812], [8.82, 6.029, 10.066], [10.24, 3.467, 10.885], [9.361, 3.34, 5.431], [0.924, 1.578, 5.304], [7.606, 2.42, 8.041], [9.434, 7.773, 7.949], [8.337, 8.736, 5.63], [9.84, 7.084, 9.378], [4.711, 6.505, 7.279], [5.6, 2.549, 11.428], [7.852, 10.403, 7.545], [8.227, 4.388, 12.447], [9.651, 4.77, 6.175], [9.295, 4.494, 7.747], [0.654, 6.243, 9.042], [6.132, 10.405, 5.587], [3.072, 6.178, 5.345], [6.018, 8.481, 16.369], [4.128, 8.732, 5.815], [7.008, 7.414, 7.365], [8.808, 6.131, 5.84], [6.715, 4.896, 8.129], [2.352, 7.602, 7.411], [3.664, 0.032, 17.898], [8.712, 0.802, 5.189], [1.825, 7.723, 12.313], [2.51, 1.845, 7.5], [9.103, 1.084, 9.78], [8.533, 2.056, 14.83], [10.262, 8.077, 10.643], [7.85, 1.445, 23.639], [2.255, 6.702, 19.6], [7.809, -0.124, 19.607], [1.263, 3.221, 17.752], [3.7, 4.982, 20.034], [7.82, 3.196, 21.684], [3.364, 0.85, 14.959], [6.528, 1.562, 20.038], [0.166, 8.431, 23.712], [3.682, 8.526, 19.945], [6.472, 4.682, 19.64], [1.196, 5.004, 19.441], [3.974, 4.933, 22.168], [7.854, 8.438, 23.648], [7.817, 10.184, 21.692], [1.37, 4.995, 15.865], [5.094, 3.187, 21.872], [2.604, 1.438, 23.65], [7.823, 6.695, 21.683], [1.292, 1.447, 19.567], [-0.15, 6.69, 21.883], [2.427, 3.287, 19.48], [9.129, 4.899, 15.811], [8.974, 4.825, 20.059], [2.606, 8.428, 23.639], [6.564, 6.686, 23.265], [3.626, 6.622, 18.095], [9.23, 4.942, 22.17], [4.289, 5.301, 16.192], [6.363, 3.566, 14.623], [6.559, 3.191, 23.265], [2.571, 6.667, 21.69], [7.736, 6.388, 19.631], [2.384, 10.144, 19.588], [9.23, 8.436, 22.181], [2.565, 10.19, 21.694], [2.566, 3.178, 21.685], [2.604, 4.924, 23.645], [9.231, 1.439, 22.177], [0.163, 1.439, 23.707], [0.161, 4.939, 23.702], [6.562, 10.188, 23.273], [4.881, 8.549, 17.87], [9.135, -0.215, 18.065], [-0.158, 3.189, 21.886], [1.315, 10.185, 23.282], [5.415, 8.434, 23.696], [-0.156, 10.186, 21.899], [7.812, 3.131, 19.514], [5.034, 5.076, 18.21], [5.409, 4.938, 23.694], [4.064, 3.2, 18.19], [7.851, 4.946, 23.635], [7.677, 3.424, 16.156], [5.15, 1.41, 18.584], [9.192, 3.13, 17.82], [6.713, 2.418, 17.682], [1.314, 6.681, 23.275], [2.302, 10.158, 16.173], [1.023, 8.371, 19.834], [3.974, 1.438, 22.174], [6.133, 7.039, 18.612], [5.412, 1.444, 23.698], [9.083, 1.491, 20.001], [6.104, 10.02, 18.654], [3.982, 8.432, 22.172], [0.046, 1.449, 17.996], [5.089, 10.188, 21.888], [8.682, 8.431, 19.915], [1.314, 3.185, 23.273], [5.096, 6.683, 21.874], [3.748, 1.391, 20.082], [9.006, 6.612, 18.056], [1.222, 8.762, 15.154], [0.077, 4.925, 17.441], [8.877, 5.76, 13.818], [9.871, -0.116, 14.228], [3.815, 9.17, 13.445], [3.391, 6.714, 14.221], [0.527, 2.401, 13.874], [5.632, 0.676, 13.541], [2.088, 2.937, 15.094], [6.739, 5.008, 17.039], [3.357, 8.473, 16.488], [3.633, 3.826, 13.936], [0.995, 1.238, 16.248], [2.658, 6.605, 16.142], [6.906, 2.249, 12.938], [9.303, 8.252, 15.933], [5.006, 5.082, 14.32], [0.874, 1.182, 11.137], [1.072, 6.898, 17.64], [-0.361, 8.414, 18.246], [7.423, 7.012, 16.334]]}, "notes_on_the_results": {"known_limit": "Where our DFT code holds a lanthanide's 4f shell in the core, it uses pslibrary's PAW files with an added f projector. That projector was set by agreement with VASP, so a repeat in VASP isn't wholly independent. "}, "run_times": ["melt and quench of 2 cells with the learned potential PET-MAD, 64 runs (166 atoms): 2,627 to 6,850 s each on 4 vCPUs (AMD EPYC, Intel Xeon).", "r²SCAN relaxation in our DFT code, 128 runs (166 atoms): 137 to 1,995 s each on 16 vCPUs (AMD EPYC, Intel Xeon).", "HSE06 single point in our DFT code, 4 runs (166 atoms): 693 to 1,357 s each on 16 vCPUs (AMD EPYC, Intel Xeon)."]}